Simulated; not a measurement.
{"formula": "EuSe", "space_group": "Fm-3m", "property": "the elastic constants, and the bulk, shear and Young's moduli", "method": {"name": "small strains, starting from the crystal as relaxed in r²SCAN", "program": "VASP 6.6.1", "run_in": "r²SCAN", "as_run": ["VASP strained the relaxed crystal, in r²SCAN."], "in_general": "The cell is strained slightly along each independent direction, its atoms are relaxed, and the elastic constants are read from the stresses, in the ground state's own method and magnetic order. The moduli are Hill's means for a dense polycrystal at 0 K. They say how a perfect crystal gives at first, and nothing of when it yields or breaks. Our DFT code, VASP or ABINIT gives the forces and stresses, and our own scripts fit the constants to them. Outside our DFT code they also relax the atoms, and they correct VASP's stress for its cutoff.", "caveats": ["The ground state's runs didn't search the filling of the open d or f shell, so a state of lower energy, perhaps with a gap, may have been missed."]}, "notes": ["VASP strained the relaxed crystal, in r²SCAN."], "values": {"bulk_modulus_in_GPa": 48, "shear_modulus_in_GPa": 34, "Young's_modulus_in_GPa": 83}, "structure": {"cell": {"a": 6.109}, "sites": [["Eu", "4a", 0, 0, 0], ["Se", "4b", 0.5, 0.5, 0.5]], "relaxed_in": "r²SCAN", "starting_structure": "a measured one from the Crystallography Open Database"}, "notes_on_the_results": {"notes": ["Elastic constants in GPa (atoms relaxed under strains of about 2%): C₁₁ = 123, C₁₂ = 9.9, C₄₄ = 24.3.", "A polycrystal, by Hill's mean: bulk modulus 47.7 GPa, shear modulus 34.4 GPa, Young's modulus 83.1 GPa, Poisson's ratio 0.21."]}, "run_times": {"this_calculation": ["The learned potential PET-OMat, finite-difference Hessian to precondition DFT's relaxation, 3 runs (2 atoms): 2 s each on 4 vCPUs (AMD EPYC), summing to 6 s.", "VASP, r²SCAN relaxation in a fixed cell for the elastic constants, 2 runs (2 atoms, 19×19×19 k-mesh, spin-polarised, 1 step): 8.1 to 8.7 min each on 32 vCPUs.", "VASP, r²SCAN relaxation in a fixed cell for the elastic constants (2 atoms, 19×19×19 k-mesh, spin-polarised, 1 step): 1.9 min on 16 vCPUs (AMD EPYC).", "Together these used 9.5 vCPU-hours."]}}